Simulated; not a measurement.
{"formula": "Tl6At5Br", "space_group": "C2/m", "property": "electric field gradients and quadrupole couplings", "method": {"name": "r²SCAN+rVV10", "program": "dft", "known_error": "In our tests on 74 crystals, 83 quadrupole couplings of various elements lay typically 10% from the measured ones, and within 25% four times in five, though small ones can be far off."}, "notes": ["The gradients are for atoms at rest. Vzz is the tensor's principal value of largest size. A coupling is the size of eQVzz/h, for the isotope's tabulated quadrupole moment Q (Stone, IAEA, INDC(NDS)-0833, 2021). A site's number counts its element's sites in the structure's order.", "Spin–orbit coupling is left out, which can move the gradients at and beside Tl and At. In our tests it moved some heavy elements' by next to nothing, and Bi's in Bi₂Se₃ by over half.", "The remaining notes are on the crystal's structure and ground state.", "Nearly all the compounds of At from which the hull is built are copies of like elements' compounds, so a missing competing phase is likelier than usual.", "Spin–orbit coupling, left out unless a result names it, is strong in At. In our r²SCAN tests it raised four astatides' formation energies by 0.2 eV per At atom, lowered KAtF₄'s by as much, and narrowed the astatides' gaps by up to 0.9 eV.", "Without spin–orbit coupling, the gap in r²SCAN+rVV10 of a halide of Tl or Pb is typically about 10% too narrow.", "With spin–orbit coupling a gap in r²SCAN+rVV10 is usually too narrow, so it needn't be nearer the real one than the gap without."], "structure": {"cell": {"a": 8.519, "b": 14.873, "c": 8.546, "beta": 109.8}, "sites": [["Tl", "4i", 0.2687, 0, 0.7508], ["Tl", "8j", 0.236, 0.3411, 0.7372], ["At", "2a", 0, 0, 0], ["At", "4g", 0, 0.3226, 0], ["At", "4h", 0, 0.1619, 0.5], ["Br", "2d", 0, 0.5, 0.5]], "relaxed_in": "r²SCAN+rVV10", "starting_structure": "a guess, made by putting other elements into another crystal's structure, with its cell estimated from like compounds, by learned potentials and a fit to DFT's volumes"}, "values": {"sites": {"Tl1": {"Vzz_1e21_V_per_m2": 5.86, "asymmetry": 0.15}, "Tl2": {"Vzz_1e21_V_per_m2": 4.06, "asymmetry": 0.42}, "At1": {"Vzz_1e21_V_per_m2": 8.39, "asymmetry": 0.32}, "At2": {"Vzz_1e21_V_per_m2": -5.53, "asymmetry": 0.5}, "At3": {"Vzz_1e21_V_per_m2": -5.66, "asymmetry": 0.17}, "Br": {"Vzz_1e21_V_per_m2": -0.7, "asymmetry": 0.6, "Vzz_axis": "at 58° to its shortest bond (to Tl)", "isotope": "79Br", "quadrupole_coupling_size_MHz": 5.23, "highest_NQR_line_MHz": 2.77}}}, "ground_state": {"method": "r²SCAN+rVV10", "program": "dft", "energy_above_hull_meV_per_atom": 24, "magnetic_order": "none"}, "notes_on_the_results": {"notes": ["By Löwdin's projections, Br's p orbital along the axis of Vzz holds 1.79 electrons, and the two across it 1.78 each on average. These counts move charge from anions to cations, so they compare only between sites with like neighbours, and to about 0.03 electron. In our tests an imbalance of under 0.2 electron followed the gradient poorly.", "We haven't compared a gradient at Tl1, Tl2, At1, At2 and At3 with measurement, so the known error doesn't cover it."]}, "run_times": {"this_property": ["r²SCAN+rVV10 single point with electric field gradients (12 atoms, 100 k-points): 21 s on 16 vCPUs (Intel Xeon).", "r²SCAN+rVV10 single point (12 atoms, 100 k-points): 34 s on 16 vCPUs (Intel Xeon).", "Together these used 15 vCPU-minutes."]}}